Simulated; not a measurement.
{"formula": "Cu(VO)2(C2H10N2)F8·2H2O", "space_group": "P-1", "property": "a calculation that gave no result", "of": {"calculation": "magnetocrystalline anisotropy", "settings": {"functional": "r2SCAN", "self-consistent": false}}, "method": {"name": "magnetocrystalline anisotropy, for the crystal as relaxed in r²SCAN+U+rVV10 (U = 1 eV on V)", "program": "dft"}, "notes": ["The remaining notes are on the crystal's structure and ground state.", "r²SCAN binds monovalent Cu in oxides too weakly against divalent Cu and the metal, by about 0.1 eV for each Cu atom in our test against measurement. So it makes Cu₂O unstable against CuO and Cu, though the real one is stable.", "r²SCAN+U+rVV10 can choose the wrong magnetic order, or give one to a crystal that really has none."], "caution": "The crystal's structure or ground state is in some doubt; see the notes after the results.", "structure": {"cell": {"a": 6.631, "b": 6.742, "c": 7.341, "alpha": 82.57, "beta": 67.08, "gamma": 72.39}, "sites": [["N", "2i", 0.0937, 0.4704, 0.2268], ["H", "2i", 0.0317, 0.4069, 0.7974], ["H", "2i", 0.1222, 0.6508, 0.5216], ["H", "2i", 0.1219, 0.3485, 0.1419], ["H", "2i", 0.1664, 0.2799, 0.4547], ["H", "2i", 0.2441, 0.5117, 0.1815], ["H", "2i", 0.2516, 0.8373, 0.6712], ["H", "2i", 0.3164, 0.6766, 0.8288], ["Cu", "1a", 0, 0, 0], ["V", "2i", 0.4491, 0.85, 0.2026], ["C", "2i", 0.0262, 0.407, 0.4384], ["O", "2i", 0.1878, 0.7825, 0.8082], ["O", "2i", 0.3592, 0.884, 0.4368], ["F", "2i", 0.1557, 0.8816, 0.1819], ["F", "2i", 0.2262, 0.2189, 0.8688], ["F", "2i", 0.4469, 0.1362, 0.1156], ["F", "2i", 0.492, 0.5603, 0.179]], "relaxed_in": "r²SCAN+U+rVV10 (U = 1 eV on V)", "starting_structure": "a measured one from the Crystallography Open Database"}, "ground_state": {"method": "r²SCAN+U+rVV10", "program": "dft", "energy_above_hull_meV_per_atom": 83, "magnetic_order": "ferrimagnetic", "kind_of_order_is_decided_in_this_method": false}, "notes_on_the_results": {"notes": ["The anisotropy is not settled, since second variation couldn't be solved, and self-consistent runs alone aren't made for an order of so low a symmetry. The finest k-mesh has 60 points, with a smearing of 0.05 eV.", "The remaining notes are on the crystal's structure and ground state.", "The magnetic order is undecided, since the lowest states are too close to rank with confidence.", "The crystal has moments on Cu, which has no U, and in our tests on such compounds the gap in r²SCAN+U+rVV10 was typically a third of HSE06's."]}, "run_times": {"this_calculation": ["r²SCAN single point with force-theorem magnetic anisotropy, stopped by an error (33 atoms, 60 k-points, spin-polarised): 60 s on 16 vCPUs (AMD EPYC).", "r²SCAN single point (33 atoms, 60 k-points, spin-polarised): 27 s on 16 vCPUs (AMD EPYC).", "pymatgen, Ewald sums of magnetic dipoles: 1 s on 4 vCPUs (AMD EPYC).", "Together these used 23 vCPU-minutes."]}}